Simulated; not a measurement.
{"formula": "Ba3Zr2TiO9", "space_group": "P-3m1", "property": "dielectric response", "method": {"name": "r²SCAN perturbation theory, at 0 K", "program": "dft", "known_error": "In our tests against measurements, in r²SCAN, electronic permittivities under 5, in transition metals' compounds, were typically 10% off (4 crystals), and static ones over 40 were from 6 to 130% too high, the largest worst (8, mostly measured at room temperature)."}, "notes": ["The indices and the reflectance, at normal incidence, hold well below the gap and above the vibrations, and the polarisability is by Clausius and Mossotti's relation. A single permittivity is a mean over directions, and the single index and the reflectance follow from the mean electronic permittivity. The principal indices are listed lowest first, and the birefringence is their spread.", "Tensors have x along a and y in the plane of a and b, and a Born tensor is that of the atom at its site's listed position, with a row for each direction of the field. An element's sites are numbered in the structure's order.", "The listed frequencies are harmonic, at Γ and transverse, with each degenerate set given once. Stability away from Γ wasn't calculated.", "The remaining notes are on the crystal's structure and ground state.", "In a wide-gap oxide of Ti, V, Nb, Ta, Mo or W, the gap in r²SCAN is typically 0 to 15% below the measured edge of absorption, by our tests."], "caution": "Some of these results are doubtful; see the notes after them.", "structure": {"cell": {"a": 5.841, "c": 7.16}, "sites": [["Ba", "1a", 0, 0, 0], ["Ba", "2d", "1/3", "2/3", 0.3361], ["Zr", "2d", "1/3", "2/3", 0.8273], ["Ti", "1b", 0, 0, 0.5], ["O", "3e", 0.5, 0, 0], ["O", "6i", 0.1612, 0.8388, 0.6597]], "relaxed_in": "r²SCAN", "starting_structure": "a calculated one from the Alexandria database"}, "values": {"static_permittivity": 90.2, "electronic_permittivity": 4.9, "ionic_permittivity": 85.3, "refractive_index": 2.21, "principal_refractive_indices": [2.212, 2.215, 2.215], "birefringence": 0.003, "reflectance_below_the_gap": 0.143, "electronic_polarisability_Å3_per_formula_unit": 28.6, "static_permittivity_tensor": [[94.3, 0, 0], [0, 94.3, 0], [0, 0, 82.1]], "electronic_permittivity_tensor": [[4.91, 0, 0], [0, 4.91, 0], [0, 0, 4.89]], "born_charges_e": [{"site": "Ba1", "mean": 2.74, "tensor": [[2.65, 0, 0], [0, 2.65, 0], [0, 0, 2.92]]}, {"site": "Ba2", "mean": 2.71, "tensor": [[2.76, 0, 0], [0, 2.76, 0], [0, 0, 2.62]]}, {"site": "Zr", "mean": 6.35, "tensor": [[6.3, 0, 0], [0, 6.3, 0], [0, 0, 6.45]]}, {"site": "Ti", "mean": 6.39, "tensor": [[6.5, 0, 0], [0, 6.5, 0], [0, 0, 6.17]]}, {"site": "O1", "mean": -3.01, "tensor": [[-2.07, 0, 0], [0, -3.83, -1.35], [0, -1.4, -3.14]]}, {"site": "O2", "mean": -3.04, "tensor": [[-3.6, 0.92, -1.25], [0.92, -2.54, 0.72], [-1.22, 0.71, -2.97]]}], "infrared_active_frequencies_cm-1": [87, 102, 123, 130, 155, 167, 170, 236, 302, 313, 362, 426, 477, 480, 524, 783], "permittivity_that_each_adds": [4.86, 10.1, 30.1, 9.41, 4.57, 13.8, 10.8, 0.0, 0.13, 0.19, 0.06, 0.11, 0.58, 0.38, 0.22, 0.0], "other_optical_frequencies_cm-1": [102, 102, 148, 159, 163, 239, 277, 280, 382, 420, 449, 753], "highest_polar_longitudinal_frequency_cm-1": 786}, "ground_state": {"method": "r²SCAN", "program": "dft", "energy_above_hull_meV_per_atom": 3, "magnetic_order": "none"}, "notes_on_the_results": {"notes": ["The k-mesh may be coarse for the vibrations. It wasn't refined further, since a small error in their forces would change the static permittivity by under 4%.", "Of the 85.3 that the ions add to the mean permittivity, 30.1 comes from the vibration at 123 cm⁻¹ (kinetic energy 58% O and 40% Ba), 13.8 from that at 167 cm⁻¹ (59% O and 34% Zr) and 10.8 from that at 170 cm⁻¹ (52% Zr, 26% O and 13% Ti). The lowest vibration that adds 0.1 or more is at 87 cm⁻¹ (90% Ba), and adds 4.86. The polar vibrations' mean frequency, weighted by what each adds and taken over inverse squares, is 128 cm⁻¹.", "The lowest optical vibration's kinetic energy is 90% Ba, and the highest one's 97% O.", "The structure's symmetry forbids piezoelectricity."]}, "run_times": {"this_property": ["r²SCAN DFPT Γ-point phonons, permittivity and Born charges with their ground state (15 atoms, 4×4×4 k-mesh, further k-points of its own for the field's response): 30 s on 16 vCPUs (AMD EPYC)."]}}